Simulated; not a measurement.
{"formula": "Li2BaSbH", "space_group": "Cmcm", "property": "Bader charges", "method": {"name": "r²SCAN, with Bader's analysis of the density", "program": "our DFT code", "known_error": "In our tests on over 100 crystals, our DFT code's and VASP's mean charges of an element differed by 0.01 e in the median, and by about 0.3 e at most, in perchlorates, where our DFT code's match a calculation with all the electrons."}, "notes": ["A Bader charge is not an oxidation state: in a salt it's usually smaller, and in an alloy it also counts how the atoms share the space.", "Our own script averages the atoms' charges, and gives any maximum of the density on a bond between two like atoms of a non-metal or metalloid to those atoms.", "The values leave out spin–orbit coupling."], "caution": "The crystal's structure or ground state is in some doubt; see the notes after the results.", "structure": {"cell": {"a": 4.709, "b": 12.188, "c": 7.538}, "sites": [["Li", "8f", 0, 0.1553, 0.0617], ["Ba", "4c", 0, 0.4253, 0.25], ["Sb", "4c", 0, 0.7072, 0.25], ["H", "4a", 0, 0, 0]], "relaxed_in": "r²SCAN", "starting_structure": "a calculated one from the Alexandria database"}, "values": {"mean_charges_e": {"Li": 0.86, "Ba": 1.31, "Sb": -2.2, "H": -0.83}, "mean_basin_volumes_Å3": {"Li": 3.9, "Ba": 29.7, "Sb": 54.1, "H": 16.6}}, "ground_state": {"method": "r²SCAN", "program": "our DFT code", "energy_above_hull_meV_per_atom": 29, "magnetic_order": "none"}, "notes_on_the_results": {"notes": ["The remaining notes are on the crystal's structure and ground state.", "Without spin–orbit coupling, a narrow gap in r²SCAN of a compound of Sb, Te, Hg or Tl can be too wide as well as too narrow."]}, "run_times": {"this_property": ["Our DFT code, r²SCAN single point with Bader charges (10 atoms, 192 k-points): 18 s on 4 vCPUs (Intel Xeon)."]}}